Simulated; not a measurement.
{"property": "XPS core-level shifts at a defect", "host": "zinc-blende ZnSe", "formula": "ZnSe", "space_group": "F-43m", "defect": "Li on a site of Zn next to a vacancy of Se", "symbol": "Li_Zn–v_Se(+1)", "charge": 1, "series": ["Core-level shifts of Li in zinc-blende ZnSe", "Core-level shifts of the host's atoms around a guest on a site of Zn next to a vacancy of Se in zinc-blende ZnSe"], "method": "Every value is calculated by DFT, and not measured, in the plane-wave PAW program VASP 6.6.1. The cell has 216 sites, on a lattice from r²SCAN in our DFT code, with one mean-value k-point, a cutoff of 320 eV, a finer grid for the density than usual and the PAW files Li_GW, Se_GW and Zn. The start is the lowest state of this charge in an earlier search of many sites, shapes and spins, in r²SCAN and HSE06. Its relaxation is in the meta-GGA r²SCAN, as a closed shell. That state's bonds, charges and core levels are used to choose at most three atoms, within 5.5 Å of the defect. On that structure, r²SCAN, the screened hybrid HSE06 and the GGA PBEsol give each one's binding energy as the difference of two total energies (ΔSCF), without and with a whole core hole. Its electron leaves the cell, the valence electrons relax, and the atoms and the other core electrons are held. The hole has no spin, and there is no spin–orbit coupling. Such an energy holds a constant of the PAW file, so only its shift is given, from a reference in the same supercell. Our own code aligns each cell with the perfect one by its far atoms' core levels, and takes out the potential of a charged defect's images, as Kumagai and Oba's point charges (Phys. Rev. B 89, 195205) in the crystal's calculated static permittivity. Bader charges are from critic2, with the smooth valence density summed in the whole density's basins, so they can differ from all-electron ones. The warm-ups start from neutral atoms' density, which in a charged cell draws a harmless warning from VASP's mixer (BRMIX).", "definitions": "A positive shift is to a higher binding energy. It's that between two peaks of one sample, with one Fermi level, in the limit of few defects. A defect that moves the Fermi level also moves all the peaks together, which isn't counted. A charged defect's own potential is counted, with no screening by free carriers or by a nearby defect of the other sign. The initial-state part is from the Kohn–Sham core level in the ground state, and the screening part is the rest, which is negative where the electrons screen the hole better than at the reference. The final state is the one that an SCF with a closed shell reached, and there are no satellites, widths or intensities. Few atoms lie beside a dilute defect, so a shift doesn't show that its peak could be seen. A small v is a vacancy.", "lab_check": "This method missed its lab check, whose mark was a mean miss of 25%. On 36 shifts of a host's atom with one or two known bonds changed, r²SCAN's mean miss was 0.63 eV, or 56% of the measured shifts' mean size (59% in HSE06 and 52% in PBEsol). Of the 34 that were measured at 0.3 eV or more, it gave 33 the right sign and 1 almost no shift, but it gave the smaller shift of Si–H in silicon the wrong sign. All are lines of O, C, Si, Ge or As, so no metal's line was checked, and none was measured at a lone defect in a bulk crystal. They are of the same bond at a surface, at an interface or in a film, where its strain, screening and charge differ. Our shift was too large in 13 of the 14 where our defect was charged (mostly O–H), and too small in 15 of the 22 where it was neutral. On 6 shifts between two forms of a guest, mostly in heavily doped or implanted samples, r²SCAN's mean miss was 2.55 eV (89%), with every sign right. Most of that miss is from two shifts in SiO₂ between forms of opposite charge, which it made about 2.5 times too large.", "known_error": "In our tests in r²SCAN, a cell about twice as large moved 35 shifts at 16 charged defects by a mean 0.02 eV (1.5% of their mean size) and at most 0.08, and 12 shifts at 6 neutral ones by a mean 0.04 eV (6%) and at most 0.15, at a deep defect in silicon. A cutoff of 600 eV with harder PAW files for the light elements moved 20 shifts by a mean 0.01 eV (0.7%). Like atoms' core levels in the perfect cells differ by up to 0.04 eV, and mostly by under 0.01, so a shift of under 0.1 eV means little. Searching 61 defects again, with three times the random moves, found a lower state at 7 of their 183 stable charges (4%).", "lines": [{"line": "Li 1s", "atom": "Li1", "which": "the defect's own Li", "neighbours_in_r²SCAN": "3 Se at 2.42 Å", "Bader_charge_in_r²SCAN_e": 0.85, "against": "the line of Li_Zn(-1) in the same crystal", "shift_eV": {"r²SCAN": 1.38, "HSE06": 1.42, "PBEsol": 1.37}, "agreement_between_methods": "The three methods agree on the sign. They span 0.05 eV, or 4% of their mean size.", "parts_in_r²SCAN_eV": {"initial_state": 1.24, "screening": 0.14}, "alignment_and_images_included_in_r²SCAN_eV": 0.45, "reference_sites_in_r²SCAN": [{"neighbours": "4 Se at 2.47 Å", "Bader_charge_e": 0.84}]}, {"line": "Se 3d", "atom": "Se4", "which": "the Se whose bonds the defect changes most, or one of several such, which is on or near a site of its own, 2.4 Å from the nearest part of the defect", "neighbours_in_r²SCAN": "3 Zn at 2.41 to 2.43 Å and 1 Li at 2.42 Å", "Bader_charge_in_r²SCAN_e": -0.93, "against": "the line of Se in the perfect crystal", "shift_eV": {"r²SCAN": -0.09, "HSE06": -0.1, "PBEsol": -0.08}, "agreement_between_methods": "The three methods agree that it's within 0.1 eV of zero. They span 0.02 eV.", "parts_in_r²SCAN_eV": {"initial_state": -0.21, "screening": 0.12}, "alignment_and_images_included_in_r²SCAN_eV": 0.18, "reference_sites_in_r²SCAN": [{"neighbours": "4 Zn at 2.45 Å", "Bader_charge_e": -0.8}]}, {"line": "Zn 2p", "atom": "Zn7", "which": "the Zn whose bonds the defect changes most, or one of several such, which is on or near a site of its own, 3.1 Å from the nearest part of the defect", "neighbours_in_r²SCAN": "3 Se at 2.37 to 2.38 Å", "Bader_charge_in_r²SCAN_e": 0.76, "against": "the line of Zn in the perfect crystal", "shift_eV": {"r²SCAN": 0.94, "HSE06": 0.98, "PBEsol": 0.87}, "agreement_between_methods": "The three methods agree on the sign. They span 0.11 eV, or 12% of their mean size.", "parts_in_r²SCAN_eV": {"initial_state": 0.9, "screening": 0.04}, "alignment_and_images_included_in_r²SCAN_eV": 0.18, "reference_sites_in_r²SCAN": [{"neighbours": "4 Se at 2.45 Å", "Bader_charge_e": 0.8}]}], "structure_in_r²SCAN": {"shape": "One Li lies on a 4-fold site of Zn, with 3 Se at 2.42 Å. A 4-fold site of Se is empty, 2.69 Å from the Li.", "largest_force_eV_per_Å": 0.02, "triplet_above_the_closed_shell_at_this_structure_and_k_point_eV": 2.38, "nearest_and_most_shifted_atoms": {"columns": "atom, x, y and z (Å from the defect's middle), Bader charge (e), and initial-state shift (eV; Li 1s, Se 3d and Zn 2p) from its own site in the perfect crystal, or for one of the defect's own atoms from its reference", "rows": ["Li1 0.776 0.776 -0.776 +0.85 +1.24", "Se2 2.060 -0.819 -2.061 -0.93 -0.21", "Se3 2.062 2.061 0.818 -0.93 -0.21", "Se4 -0.817 2.062 -2.062 -0.93 -0.21", "Zn5 -2.544 -2.544 -1.016 +0.76 +0.90", "Zn6 -2.547 1.018 2.542 +0.76 +0.90", "Zn7 1.020 -2.544 2.545 +0.76 +0.90", "Zn8 3.453 0.605 -3.452 +0.80 +0.07", "Zn9 3.453 3.452 -0.608 +0.80 +0.07", "Zn10 0.609 3.453 -3.454 +0.80 +0.07", "Zn11 -2.157 0.699 -3.524 +0.80 +0.19", "Zn12 -2.156 3.525 -0.699 +0.80 +0.19", "Zn13 0.697 -2.158 -3.523 +0.80 +0.19", "Zn14 0.699 3.523 2.158 +0.80 +0.19", "Zn15 3.525 -2.156 -0.699 +0.80 +0.19", "Zn16 3.526 0.699 2.157 +0.80 +0.19", "Se17 -3.622 -0.802 3.624 -0.79 +0.55", "Se18 -0.801 -3.623 3.624 -0.79 +0.55", "Se19 -3.623 -3.623 0.804 -0.79 +0.55", "Se20 -0.734 2.090 3.623 -0.79 +0.47", "Se21 2.092 -3.625 0.733 -0.79 +0.47"]}, "references": {"Li_Zn(-1)": "One Li lies on a 4-fold site of Zn, with 4 Se at 2.47 Å."}, "primitive_cell_Å": ["2.8333 -2.8333 0.0000", "-2.8333 0.0000 -2.8333", "2.8333 2.8333 0.0000"], "supercell_matrix": [[-3, 0, 3], [-3, 0, -3], [-3, -6, -3]], "nearest_image_Å": 17}, "run_times": ["r²SCAN relaxation in VASP, with core levels and a triplet's single point, 2 runs (215 to 216 atoms): 2,382 to 2,790 s each on 16 vCPUs (AMD EPYC, Intel Xeon).", "r²SCAN relaxation of the perfect cell in VASP, with core levels (216 atoms): 1,270 s on 16 vCPUs (AMD EPYC).", "r²SCAN single point in VASP, and its Bader charges in critic2, 3 runs (215 to 216 atoms): 962 to 1,443 s each on 16 vCPUs (AMD EPYC, Intel Xeon).", "r²SCAN single points without a core hole and with each, in VASP, from a semilocal warm-up, 4 runs (215 to 216 atoms): 1,303 to 3,895 s each on 16 vCPUs (AMD EPYC, Intel Xeon).", "HSE06 single point without a core hole, in VASP, from a semilocal warm-up, 3 runs (215 to 216 atoms): 5,394 to 6,090 s each on 16 vCPUs (AMD EPYC, Intel Xeon).", "HSE06 single point with a core hole, in VASP, from a semilocal warm-up, 6 runs (215 to 216 atoms): 4,026 to 7,164 s each on 16 vCPUs (AMD EPYC, Intel Xeon).", "PBEsol single points without a core hole and with each, in VASP, from a semilocal warm-up, 4 runs (215 to 216 atoms): 960 to 2,441 s each on 16 vCPUs (AMD EPYC, Intel Xeon).", "PBEsol single point without a core hole, in VASP, from a semilocal warm-up (216 atoms): 450 s on 16 vCPUs (AMD EPYC)."]}